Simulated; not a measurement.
{"formula": "Ca[B(OH)4]2", "space_group": "P-1", "property": "orbital make-up of the electronic states", "method": {"name": "r²SCAN+rVV10, with Löwdin's projections of the states", "program": "our DFT code", "known_error": "In our tests on 61 crystals, our DFT code and VASP agreed within 0.05 eV on a centre and 1 point on a share nine times in ten, but another choice of orbitals often changes a share by 10 to 60% of itself, and typically moves a centre by 0.1 eV, or by 0.3 for an early metal's d and 0.7 for a metal's p."}, "notes": ["Our DFT code projects the states on free atoms' orbitals, made orthogonal by Löwdin's method, and our own script averages over energy, so counts and shares are approximate.", "A shell's centre is the mean energy of the middle 80% of its filled states, over all its element's atoms, and its marks are the means around their 10% and 90% points. Its count includes its share of the bonds, so a formally empty shell has one too.", "What a shell has below the lowest energy that is counted, as in the 2s bands of N, O and F, is left out, so its count can be short.", "Energies are from the valence-band top, and states are counted down to −12 eV. A shell may have gaps between its marks, so its centre is a mean and needn't be a level. Weight in a distant band can pull a mark far out, and the centre too.", "The shares of the highest filled and the lowest empty state are means over any states that are degenerate with them. Those within 0.3 eV can differ, since a flatter band nearby can outweigh that state.", "The empty d shell of Ca is projected on for the shares, and not for the counts.", "The d shell of Ca is wide enough to take in part of the neighbours' states, so its weight in the filled states can be too high.", "The remaining notes are on the crystal's structure and ground state.", "The gap in r²SCAN+rVV10 is typically 20 to 30% too narrow, by our tests."], "caution": "Some of these results are doubtful; see the notes after them.", "structure": {"cell": {"a": 5.625, "b": 7.656, "c": 7.851, "alpha": 64.62, "beta": 72.63, "gamma": 71.31}, "sites": [["Ca", "2i", 0.1526, 0.2331, 0.322], ["H", "2i", 0.0693, 0.7305, 0.9599], ["H", "2i", 0.1256, 0.7969, 0.2889], ["H", "2i", 0.1393, 0.3599, 0.7108], ["H", "2i", 0.3317, 0.4645, 0.45], ["H", "2i", 0.3733, 0.7915, 0.5758], ["H", "2i", 0.4111, 0.8466, 0.059], ["H", "2i", 0.4545, 0.3955, 0.0363], ["H", "2i", 0.4467, 0.0465, 0.7936], ["B", "2i", 0.1756, 0.9677, 0.7345], ["B", "2i", 0.4076, 0.4261, 0.7868], ["O", "2i", 0.0137, 0.139, 0.1183], ["O", "2i", 0.0608, 0.1815, 0.6642], ["O", "2i", 0.1947, 0.4788, 0.6891], ["O", "2i", 0.233, 0.9092, 0.5638], ["O", "2i", 0.3085, 0.4504, 0.9733], ["O", "2i", 0.4123, 0.9241, 0.8016], ["O", "2i", 0.4167, 0.4347, 0.3338], ["O", "2i", 0.4473, 0.7778, 0.1892]], "relaxed_in": "r²SCAN+rVV10", "starting_structure": "a calculated one from the Materials Project"}, "values": {"filled_shells": {"H 1s": {"electrons_per_atom": 0.4, "centre_eV": -6.03, "lower_mark_eV": -7.8, "upper_mark_eV": -2.9}, "B 2p": {"electrons_per_atom": 1.1, "centre_eV": -5.32, "lower_mark_eV": -6.9, "upper_mark_eV": -2.7}, "O 2p": {"electrons_per_atom": 5.0, "centre_eV": -2.99, "lower_mark_eV": -6.9, "upper_mark_eV": -0.5}}, "shares_within_0.3_eV_of_the_valence_band_top_percent": {"O 2p": 97, "Ca 3d": 2, "the rest": 1}, "shares_within_0.3_eV_of_the_conduction_band_bottom_percent": {"H 1s": 35, "O 2p": 6, "B 2p": 1, "the rest": 58}, "shares_of_the_highest_filled_state_percent": {"O 2p": 97, "Ca 3d": 2, "the rest": 1}, "shares_of_the_lowest_empty_state_percent": {"H 1s": 34, "O 2p": 4, "the rest": 61}}, "ground_state": {"method": "r²SCAN+rVV10", "program": "our DFT code", "energy_above_hull_meV_per_atom": 19, "magnetic_order": "none"}, "notes_on_the_results": {"notes": ["The rest of the states lies in shells that aren't named, such as most elements' outer s, or in no orbital, as between the atoms. At the conduction-band bottom it is so large that the named shells are a poor description. Most metals' empty p shells aren't projected on, so their neighbours' counts and shares take in part of that weight.", "The remaining notes are on the crystal's structure and ground state.", "Another structure of this formula, one from the Materials Project in space group P-1 too but with its atoms arranged differently, lies 15 meV per atom below the crystal."]}, "run_times": {"this_property": ["Our DFT code, r²SCAN+rVV10 single point with density of states, 2 runs (38 atoms, 80 k-points, 792-point k-mesh for the density of states): 70 to 81 s each on 16 vCPUs (AMD EPYC).", "Of these, the runs added for the analysis of the shells (methods run: r²SCAN+rVV10) used 19 vCPU-minutes.", "Of these, the runs added for the analysis of the band edges (methods run: r²SCAN+rVV10) used 22 vCPU-minutes.", "A calculation may also rest on runs that weren't added for it."]}}